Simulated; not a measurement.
{"formula": "ZrTiO4", "space_group": "I4_1/a", "property": "Seebeck coefficient against doping and temperature", "of": {"carriers": "electrons"}, "method": {"name": "Boltzmann equation at a constant relaxation time, on r²SCAN's bands with spin–orbit coupling", "program": "The DFT code and BoltzTraP2 26.3.1", "known_error": "In our only tests with gaps over 1 eV in r²SCAN, on three oxides and TiCoSb, whose gaps reach 2.2 eV, it fell short of all 14 measured coefficients, typically by a third."}, "notes": ["BoltzTraP2 interpolated the bands from 204 k-points that symmetry leaves distinct, and misses further points near the edges by about 1 meV.", "Each mass is that of one parabolic band with as many electrons and the same conductivity or Seebeck coefficient.", "While one sign of carrier conducts, the coefficient depends on how the relaxation time changes with energy, and not on its length. The second set of values has scattering in proportion to the density of states, which in doped crystals missed measurements by more, nearly always falling short, and sometimes had the wrong sign.", "Doping only moves the Fermi level in the static crystal's bands, which is crude at 10²¹ per cm³. Phonon drag and polarons are left out, and whether the crystal can be so doped or so heated isn't calculated.", "The remaining notes are on the crystal's structure and ground state.", "In a wide-gap oxide of Ti, V, Nb, Ta, Mo or W, the gap in r²SCAN is typically 0 to 15% below the measured edge of absorption, by our tests."], "caution": "Some of these results are doubtful; see the notes after them.", "values": {"net_doping_per_cm3": [1e+18, 1e+19, 1e+20, 1e+21], "seebeck_coefficient_microvolt_per_K": {"300 K": [-737, -538, -340, -144], "600 K": [-801, -603, -405, -209], "900 K": [-839, -640, -442, -245]}, "seebeck_coefficient_with_scattering_by_density_of_states_microvolt_per_K": {"300 K": [-719, -521, -323, -123], "600 K": [-766, -567, -368, -168], "900 K": [-799, -600, -402, -203]}, "seebeck_coefficient_by_axis_microvolt_per_K": {"a": {"300 K": [-736, -538, -340, -143], "600 K": [-799, -600, -402, -205], "900 K": [-835, -636, -438, -241]}, "c": {"300 K": [-781, -584, -391, -234], "600 K": [-929, -731, -532, -333], "900 K": [-942, -744, -545, -343]}}, "conductivity_over_relaxation_time_1e18_per_ohm_m_s": {"300 K": [0.01, 0.1, 1.0, 10], "600 K": [0.0093, 0.093, 0.93, 9.0], "900 K": [0.0077, 0.077, 0.77, 7.3]}, "conductivity_over_relaxation_time_by_axis_1e18_per_ohm_m_s": {"a": {"300 K": [0.015, 0.15, 1.5, 15], "600 K": [0.014, 0.14, 1.4, 13], "900 K": [0.011, 0.11, 1.1, 11]}, "c": {"300 K": [0.00029, 0.0029, 0.029, 0.33], "600 K": [0.0006, 0.006, 0.061, 0.7], "900 K": [0.00086, 0.0086, 0.086, 0.92]}}, "fermi_level_above_the_conduction_band_bottom_eV": {"300 K": [-0.17, -0.1, -0.04, 0.04], "600 K": [-0.38, -0.26, -0.13, 0.0], "900 K": [-0.61, -0.43, -0.25, -0.06]}, "conductivity_mass_in_electron_masses": {"300 K": [2.7, 2.7, 2.7, 2.7], "600 K": [3.0, 3.0, 3.0, 3.1], "900 K": [3.7, 3.7, 3.7, 3.8]}, "seebeck_mass_in_electron_masses": {"300 K": [6.6, 6.6, 6.5, 5.7], "600 K": [5.4, 5.4, 5.4, 5.2], "900 K": [4.8, 4.8, 4.8, 4.7]}, "highest_power_factor_over_relaxation_time_1e10_W_per_m_K2_s": {"300 K": 22, "600 K": 39, "900 K": 44}, "doping_at_that_power_factor_per_cm3": {"300 K": 8e+20, "600 K": 1e+21, "900 K": 1e+21}, "seebeck_coefficient_at_that_power_factor_microvolt_per_K": {"300 K": -166, "600 K": -209, "900 K": -245}, "gap_of_these_bands_eV": 3.64}, "structure": {"origin_choice": 2, "cell": {"a": 4.961, "c": 10.485}, "sites": [["Zr", "4a", 0, 0.25, 0.125], ["Ti", "4b", 0, 0.25, 0.625], ["O", "16f", 0.1858, 0.0157, 0.2888]], "relaxed_in": "r²SCAN", "starting_structure": "a calculated one from the Alexandria database"}, "ground_state": {"method": "r²SCAN", "program": "dft", "energy_above_hull_meV_per_atom": 13, "magnetic_order": "none"}, "notes_on_the_results": {"notes": ["The bands have a gap of 3.64 eV, against a gap of 3.65 eV without spin–orbit coupling.", "Within 0.3 eV of their bottom, the conduction bands have minima at the zone-boundary point k = (0.5, 0.5, 0) (one valley, shared by 2 bands), at a point near k = (0, 0, 0.79) (2 valleys, 0.12 eV higher) and at the zone-boundary point k = (0, 0, 1) (one valley, 0.14 eV higher). Here k is in the reciprocal axes of the conventional cell. Valleys with a barrier of under 15 meV between them count as one.", "The values without an axis are for grains of all orientations side by side. It can conduct under 5% as well along c as it does at best, so the coefficient there is of little use.", "The highest power factor is sought among the dopings of 10¹⁷ to 10²¹ per cm³ that give the coefficient the carriers' own sign, and leave the Fermi level within 0.5 eV of the gap. At 600 and 900 K it is still rising at one of those limits.", "The remaining notes are on the crystal's structure and ground state.", "Another structure of this formula, one from Alexandria in space group P2/c, lies 8 meV per atom below the crystal."]}, "run_times": {"this_property": ["r²SCAN+SOC single point with band energies, 3 runs (12 atoms, 75 k-points): from 8 s (bands at 49 k-points) to 21 s (bands at 155 k-points) on 16 vCPUs (AMD EPYC), summing to 38 s.", "BoltzTraP2, band interpolation and Boltzmann transport (12 atoms, 12 bands, 204 irreducible k-points): 7 s on 4 vCPUs (AMD EPYC).", "BoltzTraP2, band interpolation and search for valleys (12 atoms, 12 bands, 204 irreducible k-points): 2 s on 4 vCPUs (AMD EPYC).", "Together these used 11 vCPU-minutes."]}}